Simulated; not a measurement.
{"property": "how strain changes a hop's barrier", "host": "zinc-blende GaAs", "formula": "GaAs", "defect": "S on a site of As paired with a vacancy of As", "symbol": "S_As–v_As", "method": "Plane-wave PAW DFT, in a supercell of 256 sites with one k-point away from Γ, Gaussian smearing of 0.01 eV and no symmetry, at 0 K and without vibrations, dispersion or spin–orbit coupling. The starts are the lowest form and the highest saddle of the lowest path for long-range travel that a search with elastic bands had found in r²SCAN, without strain and with an older build. That path keeps the vacancy within 5.6 Å of the guest. r²SCAN relaxed the atoms to 0.005 eV/Å without strain, and to 0.01 at each strain of the series. The saddle, to twice those forces, came from a minimum-mode search that tested its curvature and order once but not its ends, and was mostly followed by relaxations across that mode and our own Newton steps along it. HSE06 and PBEsol each moved the atoms again, without strain. Each method has its own lattice and elastic constants, and its cutoff's middle is 450 eV in r²SCAN, 390 eV in HSE06 and 390 eV in PBEsol. Each relaxed cell was searched for lower electronic states. A strained one starts from the unstrained structure and magnetic order, so another form may come lower under strain. Dipoles come from the stress less the perfect supercell's, averaged over the defect's own symmetry. Charged formation energies have Kumagai and Oba's correction, with r²SCAN's static permittivity and its slope in the strain. Their dipoles take the band edge's own slope, in place of the program's estimated offset. A barrier is a plain difference of energies.", "known_error": "This kind missed its check against measurements. The main methods missed five measured migration volumes, all small, by 93% of their mean size on average. Only one was in a host with a gap, germanium, where r²SCAN has the right sign but over twice the size. No saddle's anisotropy was checked. A migration volume can depend on the supercell's size, mostly in oxides and Ge. In r²SCAN a larger supercell changed 13 of 77 migration volumes by over 10% and 0.5 Å³, with a median of 19% among those. Ten of them were among the 32 in oxides, and two among the five in Ge.", "definitions": "Strain and stress are positive in tension. The conventional cell's a lies along x and its b in the plane of x and y, and tensors are listed as xx, yy, zz, yz, xz and xy. The elastic dipole is minus the formation energy's slope in the strain, with the atoms' chemical potentials fixed. The relaxation volume is that energy's slope in the pressure, where 1 Å³ is 6.24 meV/GPa. It's the crystal's change of volume at a fixed number of sites. An atom's listed neighbours are only its nearest, and may leave out bonds that are over about a tenth longer. So these volumes and the series leave out the new site that a vacancy's atom may take elsewhere, which its formation volume and enthalpy would include. A charged defect's values depend on where its electrons go, and have the Fermi level tied to the valence band's top unless they name the conduction band. Where a strain splits either edge, dipoles and slopes take its mean. The barrier is the saddle's energy over the lowest form's, which needn't lie beside it, and leaves out the defect's formation. The migration dipole is the saddle's less the mean over the lowest form's orientations, and a positive migration volume means that pressure raises the barrier. Under biaxial strain the crystal is a film on the named plane with a free face, and under uniaxial stress a bar along the named direction with free sides, both by linear elasticity. Slopes are for the printed orientation under each equivalent plane or direction. The series takes at each sign the one that lowers the energy most, as if the defect could turn, and does so for the form and the saddle separately, so it gives the easiest copy of this hop, which needn't be enough for long-range travel. The barrier's slopes hold only while a strain splits the lowest form's orientations by less than kT.", "notes": ["Another saddle on the path lay within 0.15 eV of this one, and could become the highest under strain.", "This charge needn't be the stable one at a given Fermi level."], "host_crystal": {"space_group": "F-43m", "a_b_c_Å": {"r²SCAN": [5.668, 5.668, 5.668], "HSE06": [5.684, 5.684, 5.684], "PBEsol": [5.659, 5.659, 5.659]}, "volume_per_atom_Å3": {"r²SCAN": 22.76, "HSE06": 22.95, "PBEsol": 22.66}, "bulk_modulus_GPa": {"r²SCAN": 72, "HSE06": 72, "PBEsol": 69}, "elastic_constants_in_r²SCAN_GPa": {"C11": 117, "C12": 50, "C44": 60}, "band_gap_eV": {"r²SCAN": 0.96, "HSE06": 1.28, "PBEsol": 0.43}, "gap_under_pressure_meV_per_GPa": {"r²SCAN": 110.7, "HSE06": 117.0, "PBEsol": 107.0}}, "lowest_form": {"charge": -2, "net_spin_μB": 0, "structure_in_r²SCAN": {"point_group_within_0.04_Å": "m", "in_words": "One S has 3 Ga at 2.38 Å, and lies on a site of As, which in the perfect crystal has 4 neighbours at a mean 2.45 Å. One Ga has 3 Ga at 2.38 to 2.39 Å, and lies on a site of As, which in the perfect crystal has 4 neighbours at a mean 2.45 Å. A site of Ga, which in the perfect crystal has 4 neighbours at a mean 2.45 Å, is empty, with 2 As at 2.15 to 2.16 Å, 1 S at 2.56 Å and 1 Ga at 2.57 Å from its middle. The host's other largest moves are As by 0.31 Å and As by 0.31 Å.", "nearest_atoms_Å": ["S 1.48 -1.48 0.52", "Ga -1.49 1.49 0.46", "As -1.30 -1.23 -2.19", "As 1.23 1.30 -2.19", "Ga -2.78 2.78 -1.08", "Ga 2.82 -2.82 -0.91", "Ga 2.85 -0.07 1.85", "Ga 0.07 -2.85 1.85", "Ga -2.75 -0.09 1.74", "Ga 0.09 2.75 1.74"]}, "Bader_charges_and_volumes_in_r²SCAN": "S -0.93 e and 30.0 Å³; Ga +0.15 e and 24.4 Å³; the perfect host's As -0.77 e and 28.9 Å³; the perfect host's Ga +0.77 e and 16.6 Å³", "elastic_dipole_eV": {"r²SCAN": [-4.3, -4.3, -6.1, -4.9, 4.9, 2.2], "HSE06": [-3.9, -3.9, -5.6, -4.9, 4.9, 2.0], "PBEsol": [-6.1, -6.1, -8.0, -5.2, 5.2, 1.9]}, "relaxation_volume_Å3": {"r²SCAN": -10.9, "HSE06": -9.9, "PBEsol": -15.6}, "relaxation_volume_with_the_Fermi_level_at_the_conduction_band_Å3": {"r²SCAN": -46.4, "HSE06": -47.4, "PBEsol": -49.8}}, "saddle": {"charge": -2, "net_spin_μB": 0, "structure_in_r²SCAN": {"point_group_within_0.04_Å": "1", "in_words": "One S has 3 Ga at 2.37 to 2.39 Å, and lies on a site of As, which in the perfect crystal has 4 neighbours at a mean 2.45 Å. One As lies between the sites, with 1 Ga at 2.32 Å and 3 Ga at 2.54 to 2.78 Å. One Ga lies between the sites, with 1 As at 2.32 Å, 1 Ga at 2.48 Å and 1 As at 2.51 Å. A site of Ga, which in the perfect crystal has 4 neighbours at a mean 2.45 Å, is empty, with 1 As at 2.44 Å and 1 S at 2.59 Å from its middle. A site of As, which in the perfect crystal has 4 neighbours at a mean 2.45 Å, is empty, with 1 Ga at 1.65 Å and 2 Ga at 2.07 to 2.19 Å from its middle. A site of As, which in the perfect crystal has 4 neighbours at a mean 2.45 Å, is empty, with 3 Ga at 2.28 to 2.47 Å from its middle. The host's other largest moves are Ga by 0.84 Å, Ga by 0.40 Å, Ga by 0.35 Å and Ga by 0.32 Å.", "nearest_atoms_Å": ["As 0.07 1.38 -0.20", "S 1.42 -2.08 1.12", "Ga -1.34 -0.40 0.26", "Ga 2.35 0.06 -2.88", "Ga 0.11 1.96 -3.01", "Ga 2.64 2.00 -0.45", "Ga -2.59 2.15 -0.46", "Ga 0.01 -3.45 2.46", "Ga 2.80 -0.65 2.45", "Ga 2.81 -3.36 -0.34", "Ga -2.77 -0.74 2.25", "As -1.57 -1.97 -1.70", "Ga 0.14 2.34 2.15"]}, "Bader_charges_and_volumes_in_r²SCAN": "S -0.96 e and 29.3 Å³; As -0.59 e and 26.0 Å³; Ga +0.44 e and 19.6 Å³", "elastic_dipole_eV": {"r²SCAN": [-8.7, -5.6, -14.3, -7.5, 9.4, 8.3], "HSE06": [-8.8, -5.7, -14.3, -7.4, 9.5, 8.1], "PBEsol": [-10.7, -7.6, -15.4, -6.3, 8.5, 7.3]}, "relaxation_volume_Å3": {"r²SCAN": -21.1, "HSE06": -21.3, "PBEsol": -25.9}, "relaxation_volume_with_the_Fermi_level_at_the_conduction_band_Å3": {"r²SCAN": -56.5, "HSE06": -58.8, "PBEsol": -60.2}}, "hop": {"largest_moves_between_its_ends": "As by (-1.6, 0.7, 1.6) Å, Ga by (0.6, -1.8, -0.6) Å and Ga by (-0.5, 1.0, 0.4) Å", "barrier_eV": {"r²SCAN": 3.13, "HSE06": 3.1, "PBEsol": 2.4}, "migration_dipole_eV": {"r²SCAN": [-3.8, -0.6, -9.3, -7.5, 9.4, 8.3], "HSE06": [-4.3, -1.2, -9.8, -7.4, 9.5, 8.1], "PBEsol": [-3.9, -0.8, -8.6, -6.3, 8.5, 7.3]}, "migration_volume_Å3": {"r²SCAN": -10.1, "HSE06": -11.4, "PBEsol": -10.3}, "slopes_of_the_barrier": {"meV_per_%_of_biaxial_strain": {"(0 0 1)": {"r²SCAN": -36, "HSE06": -28, "PBEsol": -30}, "(0 1 0)": {"r²SCAN": 126, "HSE06": 131, "PBEsol": 118}, "(1 0 0)": {"r²SCAN": 67, "HSE06": 73, "PBEsol": 59}}, "meV_per_%_of_strain_under_uniaxial_stress": {"[1 1 0]": {"r²SCAN": -102, "HSE06": -97, "PBEsol": -89}, "[1 -1 0]": {"r²SCAN": 66, "HSE06": 69, "PBEsol": 60}, "[1 0 -1]": {"r²SCAN": 158, "HSE06": 162, "PBEsol": 145}, "[0 1 1]": {"r²SCAN": 109, "HSE06": 111, "PBEsol": 93}, "[0 1 -1]": {"r²SCAN": -43, "HSE06": -39, "PBEsol": -35}, "[1 0 1]": {"r²SCAN": -34, "HSE06": -33, "PBEsol": -29}}}, "classical_rates_with_an_assumed_prefactor_of_1e13_per_s": {"at_400_°C": {"log10_of_hops_per_s": {"r²SCAN": -10.4, "HSE06": -10.2, "PBEsol": -5.0}, "factor_at_1_GPa_of_pressure": {"r²SCAN": 3.0, "HSE06": 3.4, "PBEsol": 3.0}, "range_of_the_methods_in_decades": 5.4}}}, "agreement_of_the_methods": "Each of the defect's volumes and slopes has 3 methods. Of the 14 that aren't close to zero, they agree on every sign, and their range is a median 14% of the largest size.", "series_in_r²SCAN": {"hydrostatic_pressure": {"volume_change_%": [-1.5, 0.0, 1.5], "pressure_GPa": [1.13, 0.0, -1.05], "lowest_form": {"mean_distance_from_S_to_its_3_nearest_Ga_Å": [2.366, 2.376, 2.385]}, "saddle": {"mean_distance_from_S_to_its_3_nearest_Ga_Å": [2.375, 2.385, 2.394], "mean_distance_from_an_empty_site_of_As_to_its_neighbours_less_any_that_has_left_its_site_Å": [2.15, 2.174, 2.198]}, "barrier_eV": [3.056, 3.126, 3.193]}, "biaxial_strain_on_(0 0 1)_unless_another_is_named": {"strain_%": [-2.0, -1.0, 0.0, 1.0, 2.0], "stress_GPa": [-2.68, -1.29, 0.0, 1.2, 2.31], "volume_change_per_unit_strain": 1.15, "lowest_form": {"plane": ["(0 1 0)", "(0 1 0)", null, "(0 0 1)", "(0 0 1)"], "mean_distance_from_S_to_its_3_nearest_Ga_Å": [2.36, 2.368, 2.376, 2.382, 2.389]}, "saddle": {"plane": ["(0 1 0)", "(0 1 0)", null, "(0 0 1)", "(0 0 1)"], "mean_distance_from_S_to_its_3_nearest_Ga_Å": [2.378, 2.381, 2.385, 2.393, 2.402], "mean_distance_from_an_empty_site_of_As_to_its_neighbours_less_any_that_has_left_its_site_Å": [2.147, 2.159, 2.174, 2.191, 2.212]}, "barrier_eV": [2.902, 3.012, 3.126, 3.107, 3.076]}, "uniaxial_stress_along_[1 1 0]_unless_another_is_named": {"strain_%": [-1.0, 0.0, 1.0], "stress_GPa": [-1.26, 0.0, 1.19], "volume_change_per_unit_strain": 0.56, "lowest_form": {"direction": ["[1 0 -1]", null, "[0 1 -1]"], "mean_distance_from_S_to_its_3_nearest_Ga_Å": [2.37, 2.376, 2.377]}, "saddle": {"direction": ["[1 0 -1]", null, "[1 1 0]"], "mean_distance_from_S_to_its_3_nearest_Ga_Å": [2.381, 2.385, 2.389], "mean_distance_from_an_empty_site_of_As_to_its_neighbours_less_any_that_has_left_its_site_Å": [2.167, 2.174, 2.183]}, "barrier_eV": [3.03, 3.126, 3.066]}}, "run_times": ["r²SCAN relaxation and search for lower states of the perfect supercell, in the DFT code (256 atoms): 281 s on 32 vCPUs (AMD EPYC).", "r²SCAN relaxation and search for lower states, in the DFT code (255 atoms): 599 s on 32 vCPUs (AMD EPYC 9755).", "r²SCAN relaxations and searches for lower states under strain of the perfect supercell, in the DFT code, 6 runs (256 atoms): 473 to 864 s each on 32 vCPUs (AMD EPYC).", "r²SCAN relaxations and searches for lower states under strain, in the DFT code (255 atoms): 4,609 s on 32 vCPUs (AMD EPYC 9755).", "r²SCAN saddle search and search for lower states, in the DFT code (255 atoms): 3,259 s on 32 vCPUs (AMD EPYC 9755).", "r²SCAN saddle searches and searches for lower states under strain, in the DFT code (255 atoms): 8,072 s on 32 vCPUs (AMD EPYC 9755).", "HSE06 relaxation and search for lower states of the perfect supercell, in the DFT code (256 atoms): 90 s on one H200.", "HSE06 relaxation and search for lower states, in the DFT code (255 atoms): 107 s on one H100.", "HSE06 saddle search and search for lower states, in the DFT code (255 atoms): 128 s on one H100.", "PBEsol relaxation and search for lower states of the perfect supercell, in the DFT code (256 atoms): 171 s on 32 vCPUs (AMD EPYC).", "PBEsol relaxation and search for lower states, in the DFT code (255 atoms): 395 s on 32 vCPUs (AMD EPYC 9755).", "PBEsol saddle search and search for lower states, in the DFT code (255 atoms): 518 s on 32 vCPUs (AMD EPYC 9755)."]}